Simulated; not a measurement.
{"formula": "C14H16CdN2O6S", "space_group": "C2/c", "property": "surface energy and band edges", "of": {"face": "(1 0 0)", "termination": "2 H, with C2H at 1.06 Å, H at 1.19 Å and H at 1.53 Å beneath it as cut"}, "method": {"name": "r²SCAN+rVV10 on a slab, with HSE06 for the band edges that are marked so", "program": "dft", "known_error": "In our tests on ten faces, ionisation energies were on average 0.4 eV off in HSE06 and 0.8 in r²SCAN, and up to 1.1 and 1.7 too low (MgO), and seven faces' affinities 0.3 and 0.4 eV off on average, and up to 0.9 and 1.2; the surface energy is untested."}, "notes": ["The band edges are the crystal's own, and leave out the face's states in the gap.", "Layers, chains or molecules can stay where the learned potential left them, with forces under the limit, so the outer atoms' moves are unsure.", "The cut isn't flat, but goes round some atoms.", "The cut breaks no bond between nearest neighbours.", "The slab is bare and stoichiometric. A learned potential (PET-OMat) chose its cut and starting positions, from which r²SCAN+rVV10 relaxed it, with its middle held. A reconstruction may have been missed.", "The remaining notes are on the crystal's structure and ground state.", "The gap in r²SCAN+rVV10 is typically 20 to 30% too narrow, by our tests."], "structure": {"cell": {"a": 15.131, "b": 14.7, "c": 6.91, "beta": 111.23}, "sites": [["N", "8f", 0.0925, 0.1652, 0.2535], ["H", "8f", 0.0802, 0.1466, 0.7463], ["H", "8f", 0.0991, 0.4178, 0.1344], ["H", "8f", 0.0893, 0.4708, 0.3219], ["H", "8f", 0.1919, 0.2844, 0.0842], ["H", "8f", 0.1992, 0.2555, 0.7309], ["H", "8f", 0.2161, 0.3027, 0.3485], ["H", "8f", 0.2002, 0.4126, 0.7534], ["H", "8f", 0.2221, 0.0613, 0.7514], ["Cd", "4e", 0, 0.2931, 0.25], ["C", "8f", 0.0447, 0.0828, 0.7491], ["C", "8f", 0.0479, 0.0851, 0.2512], ["C", "8f", 0.0926, 0.0006, 0.25], ["C", "8f", 0.1798, 0.1653, 0.2484], ["C", "8f", 0.1855, 0.0023, 0.2511], ["C", "8f", 0.2255, 0.2541, 0.2385], ["C", "8f", 0.2288, 0.0839, 0.2493], ["O", "8f", 0.0326, 0.3007, 0.6133], ["O", "8f", 0.0794, 0.4173, 0.8802], ["O", "8f", 0.1046, 0.4105, 0.2805], ["S", "4e", 0, 0.6418, 0.25]], "relaxed_in": "r²SCAN+rVV10", "starting_structure": "a measured one from the Crystallography Open Database", "slab": {"atoms": 240, "thickness_A": 21.2, "surface_cell": {"a": 6.91, "b": 14.7, "gamma": 90.0}}}, "values": {"surface_energy_J_per_m2": 0.18, "ionisation_energy_eV": 5.34, "electron_affinity_eV": 2.5, "ionisation_energy_hse06_eV": 5.64, "electron_affinity_hse06_eV": 2.13, "gap_at_face_eV": 2.71, "empty_surface_states_below_conduction_bottom_eV": 0.13, "tensile_surface_stress_averaged_over_directions_N_per_m": 0.2, "outer_atoms_move_out_from_slab_middle_A": {"H": 0.02}}, "ground_state": {"method": "r²SCAN+rVV10", "program": "dft", "energy_above_hull_meV_per_atom": 149, "magnetic_order": "none"}, "run_times": {"this_property": ["The learned potential PET-OMat, first guess at the structure, which DFT may not use (80 atoms): 27 s on 4 vCPUs (AMD EPYC).", "The learned potential PET-OMat, screening and relaxations of candidate slabs, 6 runs: from 9 s (at most 128 atoms) to 15 min (at most 200 atoms, 4 faces) on 16 vCPUs (AMD EPYC), summing to 35 min.", "r²SCAN+rVV10 relaxation in a fixed cell, 6 runs (cell with vacuum): from 71 s (160 atoms, 4 k-points, 12 steps) to 3.4 min (160 atoms, 6 k-points, 10 steps) on 16 vCPUs, summing to 11 min.", "r²SCAN+rVV10 single point, 12 runs: from 11 s (80 atoms, 24 k-points) to 75 s (240 atoms, 6 k-points, cell with vacuum) on 16 vCPUs, summing to 7.4 min.", "r²SCAN+rVV10 single point with band energies, 5 runs: from 7 s (80 atoms, 12 k-points, bands at 1 k-point) to 3.2 min (240 atoms, 4 k-points, bands at 14 k-points, cell with vacuum) on 16 vCPUs, summing to 6.4 min.", "HSE06 single point with band energies (80 atoms, 18 k-points, bands at 1 k-point): 34 s on 32 vCPUs (Intel Xeon).", "HSE06 single point, 3 runs (160 atoms, cell with vacuum): from 64 s (2 k-points) to 4.4 min (4 k-points) on 16 vCPUs, summing to 8.1 min.", "Together these used 18 vCPU-hours.", "These runs were for 3 cuts of its faces together."]}}